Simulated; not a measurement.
{"formula": "Ag5Cu2F12", "space_group": "Cm", "property": "relaxed structure and formation energy", "method": {"name": "r²SCAN+U (U = 3 eV on Cu)", "program": "dft", "known_error": "On oxides, oxysalts and halides of mono- and divalent Cu in our tests, each left out of the fit of its elements' energies, it missed measured formation enthalpies by 0.02 eV per atom on average. Its competing phases and elements may have used one too. Put on one zero, their energies agreed within 0.13 meV per atom in nine of ten, but about one magnetic run in fifty ended in another state."}, "notes": ["DFT took every step of the relaxation. No distortion of lower symmetry was looked for, except any that an order of spins or orbitals brings, so the crystal may be unstable against one.", "The hull is built from a list of measured and predicted phases of these elements, in the same method. Most of those were relaxed by a learned potential and then loosely by DFT, which in a few left the potential's cell as it was.", "The energies of the metals with a U, and of O₂, F₂ and Cl₂, each have a shift that is fitted to measured formation enthalpies.", "The states at the Fermi level are averaged over about 0.1 eV.", "A label such as Ag1 counts that element's sites, in the structure's order.", "The formation energy is relative to fcc Ag, Cu's fitted energy and F₂'s fitted energy.", "r²SCAN+U can choose the wrong magnetic order, or give one to a crystal that really has none.", "With a U, an order of the d orbitals can distort a crystal far more than it really does."], "caution": "Some of these results are doubtful; see the notes after them.", "structure": {"cell": {"a": 12.241, "b": 6.148, "c": 7.079, "beta": 106.87}, "sites": [["Ag", "2a", 0, 0, 0], ["Ag", "2a", 0.0112, 0, 0.5531], ["Ag", "2a", 0.3162, 0, 0.6824], ["Ag", "2a", 0.6128, 0, 0.3611], ["Ag", "2a", 0.6254, 0, 0.8115], ["Cu", "4b", 0.3118, 0.2451, 0.1768], ["F", "2a", 0.3133, 0, 0.3835], ["F", "2a", 0.3182, 0, 0.9911], ["F", "2a", 0.8082, 0, 0.3499], ["F", "2a", 0.8138, 0, 0.9463], ["F", "4b", 0.1523, 0.252, 0.0839], ["F", "4b", 0.1768, 0.2345, 0.6049], ["F", "4b", 0.4567, 0.2317, 0.735], ["F", "4b", 0.4719, 0.264, 0.259]], "relaxed_in": "r²SCAN+U (U = 3 eV on Cu)", "before_relaxation": {"source": "a calculated one from the Alexandria database", "space_group": "C2/m", "cell": {"a": 12.511, "b": 6.175, "c": 7.403, "beta": 106.6}, "sites": [["Ag", "2a", 0, 0, 0], ["Ag", "4i", 0.3007, 0, 0.6815], ["Ag", "4i", 0.3063, 0, 0.122], ["Cu", "4h", 0, 0.2471, 0.5], ["F", "4i", 0.0109, 0, 0.3308], ["F", "4i", 0.4892, 0, 0.6721], ["F", "8j", 0.1322, 0.2339, 0.0528], ["F", "8j", 0.1599, 0.26, 0.6028]]}}, "values": {"formation_energy_eV_per_atom": -1.44, "energy_above_hull_meV_per_atom": 42, "band_gap_eV": 0.0, "states_at_fermi_level_per_eV_per_atom": 0.25, "unenhanced_sommerfeld_coefficient_mJ_per_K2_per_mol_of_atoms": 0.59, "density_g_per_cm3": 5.83, "volume_Å3_per_atom": 13.41, "magnetic_order": "antiferromagnetic", "kind_of_order_is_decided_in_this_method": true, "net_moment_μB_per_formula_unit": 0.0, "dimensions_of_bonding": 3, "is_polar": true, "nearest_neighbours_Å": {"Cu–F": 1.87, "Ag–F": 2.11}, "neighbours": {"Ag1": "7 F (1 at 2.20, 2 at 2.36 and 4 at 2.44 Å)", "Ag2": "7 F at 2.31 to 2.48 Å", "Ag3": "6 F (1 at 2.11 and 5 at 2.18 Å) [AgF₆ octahedron, angles 82 to 98°]", "Ag4": "7 F at 2.33 to 2.64 Å and 1 Ag at 3.15 Å", "Ag5": "7 F at 2.23 to 2.44 Å and 1 Ag at 3.15 Å", "Cu": "6 F at 1.87 to 2.27 Å [CuF₆ octahedron, uneven bonds, angles 85 to 98°]", "F1 and F2": "2 Cu at 2.02 to 2.10 Å and 1 Ag at 2.11 to 2.18 Å", "F3": "2 Cu at 2.00 Å (103° apart) and 2 Ag at 2.41 and 2.48 Å", "F4": "2 Ag at 2.20 and 2.23 Å and 2 Cu at 2.27 Å", "F5 and F8": "1 Cu at 1.87 to 1.88 Å and 3 Ag at 2.33 to 2.64 Å", "F6 and F7": "4 Ag at 2.18 to 2.44 Å"}, "shortest_distances_of_other_pairs_Å": {"Cu–Cu": 3.01, "Ag–Cu": 3.3}, "lowest_mixture_of_other_formulas": [{"formula": "AgF2", "space_group": "Pbca", "share_of_atoms": 0.474, "formation_energy_eV_per_atom": -1.342, "structure_is_from": "the Materials Project"}, {"formula": "Ag2CuF4", "space_group": "P2_1/c", "share_of_atoms": 0.368, "formation_energy_eV_per_atom": -1.491, "structure_is_from": "our own calculations"}, {"formula": "CuF2", "space_group": "P2_1/c", "share_of_atoms": 0.158, "formation_energy_eV_per_atom": -1.878, "structure_is_from": "the Materials Project"}], "energy_above_that_mixture_meV_per_atom": 42, "lower_form_from_a_second_start": {"space_group": "P-1", "cell": {"a": 6.113, "b": 6.878, "c": 7.044, "alpha": 75.86, "beta": 87.97, "gamma": 65.39}, "sites": [["Ag", "1a", 0, 0, 0], ["Ag", "2i", 0.2882, 0.4088, 0.661], ["Ag", "2i", 0.3251, 0.3562, 0.1313], ["Cu", "2i", 0.2475, 0.0018, 0.5003], ["F", "2i", 0.0071, 0.0448, 0.6842], ["F", "2i", 0.0928, 0.2723, 0.9608], ["F", "2i", 0.1099, 0.322, 0.3754], ["F", "2i", 0.4044, 0.6943, 0.0623], ["F", "2i", 0.4145, 0.6907, 0.6243], ["F", "2i", 0.4825, 0.9651, 0.3134]]}}, "notes_on_the_results": {"notes": ["The crystal's relaxation began in space group C2/m with 19 atoms in the primitive cell, and didn't keep that symmetry.", "Started from a learned potential's guess instead, DFT relaxes the crystal into another form, with space group P-1 and 13.71 Å³ per atom, which is 9 meV per atom lower, and which the energy above the hull doesn't count. That form is antiferromagnetic, with moments of up to 0.78 μB within atomic spheres.", "Neighbours in that form: Ag1 has 6 F (2 at 2.13, 2 at 2.17 and 2 at 2.45 Å) [AgF₆ octahedron, uneven bonds, angles 80 to 100°]. Ag2 has 7 F at 2.32 to 2.68 Å. Ag3 has 7 F at 2.08 to 2.71 Å. Cu has 6 F (4 at 1.89 to 1.97 and 2 at 2.23 to 2.26 Å) [CuF₆ octahedron, uneven bonds, angles 84 to 96°]. F1 has 2 Cu at 1.90 and 2.23 Å and 1 Ag at 2.17 Å. F2 has 4 Ag (2 at 2.13 to 2.22 and 2 at 2.56 to 2.71 Å, the nearest two 135° apart). F3 and F5 have 1 Cu at 1.93 to 1.97 Å and 3 Ag (2 at 2.15 to 2.34 and 1 at 2.62 to 2.68 Å). F4 has 4 Ag (1 at 2.08 and 3 at 2.45 to 2.51 Å). F6 has 2 Cu at 1.89 and 2.26 Å and 2 Ag at 2.32 and 2.46 Å. The shortest Cu–Cu distance is 3.04 Å, Ag–Ag 3.25 Å and Ag–Cu 3.27 Å.", "The other values and the later notes are of the crystal, and not of that form.", "Another structure of this formula, one from Alexandria in space group C2/m, lies 1 meV per atom above the crystal, which counts as a tie, and has nearly the same volume.", "Against the structure on which the magnetic orders were first compared, the lowest one's relaxation shifts atoms by up to 0.22 Å.", "Occupations of the d shells' natural orbitals, out of 1 for each spin, with U = 3 eV on Cu: Cu, majority 1.00 × 2, 0.99 × 3 and minority 1.00 × 2, 0.99, 0.97, 0.23.", "The electrons with a U may settle in several states, and this is the lowest that a search found in this cell. The orbitals with a U have less symmetry than the starting structure, and the atoms were free to follow.", "Any gap is under 0.05 eV, as the valence and conduction bands touch or nearly do.", "The crystal comes out as a metal with its U, which suits insulators: a U favours moments, and an order of charges or orbitals that would open a gap can be missed."]}, "run_times": {"relaxation_and_ground_state": ["The learned potential PET-MAD, first guess at the structure, which DFT may not use (19 atoms): 19 s on 4 vCPUs (AMD EPYC).", "r²SCAN+U single point, 6 runs (19 atoms, spin-polarised): from 20 s to 58 s (both of those: 48 k-points) on 4 vCPUs (AMD EPYC), summing to 3.8 min.", "r²SCAN+U single point, 132 runs: from 7 s (19 atoms, 120 k-points, light settings) to 2.6 min (38 atoms, 192 k-points, spin-polarised) on 16 vCPUs, summing to 75 min.", "r²SCAN+U search for the lowest filling of the orbitals, 5 runs (spin-polarised, light settings): from 41 s to 5.0 min (both of those: 19 atoms, 12 k-points) on 4 vCPUs (AMD EPYC), summing to 13 min.", "r²SCAN+U search for the lowest filling of the orbitals (38 atoms, 8 k-points, spin-polarised, light settings): 20 s on 16 vCPUs (AMD EPYC).", "r²SCAN+U relaxation, 12 runs (spin-polarised): from 25 s (19 atoms, 72 k-points, 7 steps) to 19 min (38 atoms, 192 k-points, 20 steps) on 16 vCPUs (AMD EPYC), summing to 36 min.", "r²SCAN+U single point, 9 runs (spin-polarised, light settings): from 24 s (19 atoms, 120 k-points) to 6.4 min (38 atoms, 60 k-points) on 16 vCPUs, summing to 14 min.", "r²SCAN+U single point with band energies (38 atoms, 192 k-points, bands at 146 k-points, spin-polarised): 4.8 min on 16 vCPUs (AMD EPYC).", "Together these used 36 vCPU-hours."]}}